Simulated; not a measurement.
{"formula": "Sr3Fe2(SeO3)6", "space_group": "R-3c", "property": "effective masses", "method": {"name": "r²SCAN+U without spin–orbit coupling or phonons, as the bare bands' conductivity masses, averaged over each edge's carriers at 300 K", "program": "The DFT code and BoltzTraP2 26.3.1"}, "notes": ["A carrier's mass is the harmonic mean over directions.", "The distance to the next band is the least at one k-point, among the states within 0.1 eV of the edge.", "A density-of-states mass is that of one band with both spins which would hold as many carriers.", "The moments are held in their order, which a real crystal may have lost at 300 K. Another order, even of nearly the same energy, can halve or double a heavy mass.", "Values are capped at 50 mₑ. A heavier mass is only rough, and the interpolation's noise can make it far too light.", "These masses can depend strongly on the U, and with the same U two codes differed by a quarter in one of our tests. Real carriers in such a crystal may hop as small polarons, which are left out.", "Coordinates of k are in the reciprocal axes of the conventional cell.", "The remaining notes are on the crystal's structure and ground state.", "In our tests on oxides, the gap in r²SCAN with a U missed measured ones by 0.5 eV on average, and was about as often too wide as too narrow.", "r²SCAN+U can choose the wrong magnetic order, or give one to a crystal that really has none."], "caution": "Some of these results are doubtful; see the notes after them.", "values": {"electron_mass_mₑ": "over 50", "electron_masses_by_direction_mₑ": {"in the ab plane": "over 50", "along c": "over 50"}, "electron_density_of_states_mass_mₑ": 21, "effective_density_of_conduction_states_at_300_K_per_cm3": 2.4e+21, "conduction_bottom_at": "zone-boundary point k = (0, 0.5, 1)", "distance_to_the_next_conduction_band_of_its_spin_eV": 0.0, "distance_to_the_conduction_bottom_of_the_other_spin_eV": 0.15, "hole_mass_mₑ": 19, "hole_masses_by_direction_mₑ": {"in the ab plane": 19, "along c": 18}, "hole_density_of_states_mass_mₑ": 14, "effective_density_of_valence_states_at_300_K_per_cm3": 1.3e+21, "valence_top_at": "zone-boundary point k = (0, 0.5, 1)", "distance_to_the_next_valence_band_of_its_spin_eV": 0.0, "distance_to_the_valence_top_of_the_other_spin_eV": 0.01}, "structure": {"cell": {"a": 8.823, "c": 39.382}, "sites": [["Sr", "18e", 0.4124, 0, 0.25], ["Fe", "6a", 0, 0, 0.25], ["Fe", "6b", 0, 0, 0], ["Se", "36f", 0.0019, 0.2859, 0.8043], ["O", "36f", 0.0386, 0.1973, 0.0313], ["O", "36f", 0.0619, 0.2379, 0.3882], ["O", "36f", 0.0968, 0.2141, 0.2194]], "relaxed_in": "r²SCAN+U (U = 2.5 eV on Fe)", "starting_structure": "a calculated one from the Materials Project"}, "ground_state": {"method": "r²SCAN+U", "program": "dft", "energy_above_hull_meV_per_atom": 0, "magnetic_order": "ferrimagnetic"}, "notes_on_the_results": {"notes": ["Electrons, whose edge lies at the zone-boundary point k = (0, 0.5, 1): 230 mₑ in the ab plane and 64 along c, with a harmonic mean of 120. Their density-of-states mass, that of one band with both spins which would hold as many carriers as all their valleys do, is 20.9 mₑ. At the edge's own wavevector, the next band of its spin lies 0.01 eV higher. Among the states within 0.1 eV of the edge, that vertical distance falls to zero. The other spin's edge lies about 0.15 eV higher.", "A check of the slopes at some points suggests that the interpolation makes the holes about 9% too heavy.", "The remaining notes are on the crystal's structure and ground state.", "Its opposed Fe moments are equal, as in an antiferromagnet, and it counts as ferrimagnetic only because no symmetry relates their sites."], "on_the_method": {"known_error": "We have no test on magnets or on bands as narrow as its electrons' and holes', whose masses depend strongly on the functional and the U, and whose real carriers often hop as small polarons."}}, "run_times": {"this_property": ["r²SCAN+U single point with band energies, 8 runs (58 atoms, 64 k-points, spin-polarised): from 47 s (bands at 1 k-point) to 6.8 min (bands at 160 k-points) on 16 vCPUs (AMD EPYC), summing to 31 min.", "BoltzTraP2, band interpolation and Boltzmann transport (58 atoms, 34 bands, 111 irreducible k-points): 9 s on 4 vCPUs (AMD EPYC).", "Together these used 8.2 vCPU-hours."]}}